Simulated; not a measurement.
{"formula": "Sc2Te3", "space_group": "R-3", "property": "effective masses", "method": {"name": "r²SCAN+rVV10 without spin–orbit coupling or phonons, as the bare bands' conductivity masses, averaged over each edge's carriers at 300 K", "program": "The DFT code and BoltzTraP2 26.3.1", "known_error": "In our tests against HSE06 with spin–orbit coupling, r²SCAN's mean masses were 8% off for the electrons of 12 semiconductors and 13% off for the holes of nine, which were mostly too light."}, "notes": ["A carrier's mass is the harmonic mean over directions.", "The distance to the next band is the least at one k-point, among the states within 0.1 eV of the edge.", "Spin–orbit coupling on its heavy atoms can change the masses markedly.", "Spin–orbit coupling splits a degenerate valence top, and can make the holes' density-of-states mass lighter.", "Coordinates of k are in the reciprocal axes of the conventional cell.", "The remaining notes are on the crystal's structure and ground state.", "The ground state's two gaps alone don't show whether spin–orbit coupling has inverted the bands.", "Without spin–orbit coupling, a narrow gap in r²SCAN+rVV10 of a compound of Sb, Te, Hg or Tl can be too wide as well as too narrow.", "With spin–orbit coupling a gap in r²SCAN+rVV10 is usually too narrow, unless the bands are inverted, so it needn't be nearer the real one than the gap without."], "caution": "Some of these results are doubtful; see the notes after them.", "values": {"electron_mass_mₑ": 1.0, "electron_masses_by_direction_mₑ": {"in the ab plane": 0.74, "along c": 4.6}, "electron_density_of_states_mass_mₑ": 5.8, "effective_density_of_conduction_states_at_300_K_per_cm3": 3.5e+20, "conduction_bottom_at": "near k = (0.64, −0.31, 0.11)", "distance_to_the_next_conduction_band_eV": 0.24, "hole_mass_mₑ": 0.28, "hole_masses_by_direction_mₑ": {"in the ab plane": 0.23, "along c": 0.52}, "hole_density_of_states_mass_mₑ": 0.49, "effective_density_of_valence_states_at_300_K_per_cm3": 8.5e+18, "valence_top_at": "Γ", "distance_to_the_next_valence_band_eV": 0.0}, "structure": {"cell": {"a": 7.14, "c": 20.356}, "sites": [["Sc", "3a", 0, 0, 0], ["Sc", "3b", 0, 0, 0.5], ["Sc", "6c", 0, 0, 0.1719], ["Te", "18f", -0.0012, 0.3382, 0.2501]], "relaxed_in": "r²SCAN+rVV10", "starting_structure": "a calculated one from the Open Quantum Materials Database"}, "ground_state": {"method": "r²SCAN+rVV10", "program": "dft", "energy_above_hull_meV_per_atom": 0, "magnetic_order": "none"}, "notes_on_the_results": {"notes": ["Two bands meet at the valence top.", "HSE06 puts the conduction bottom at zone-boundary point k = (0, 0.5, 1), so the electrons' masses may differ from these."]}, "run_times": {"this_property": ["r²SCAN+rVV10 single point with band energies, 6 runs (10 atoms, 98 k-points): from 8 s (bands at 36 k-points) to 24 s (bands at 265 k-points) on 16 vCPUs, summing to 1.8 min.", "r²SCAN+rVV10 single point with band energies (10 atoms, 98 k-points, bands at 1 k-point): 8 s on 4 vCPUs (AMD EPYC).", "BoltzTraP2, band interpolation and Boltzmann transport (10 atoms, 6 bands, 784 irreducible k-points): 21 s on 4 vCPUs (Intel Xeon).", "Together these used 30 vCPU-minutes."]}}